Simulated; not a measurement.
{"material": "amorphous Bi₅₃Pb₃₃Ta₁₄ oxide", "family": "optical oxide films and glasses", "design": {"base": "Bi", "second": "Pb", "second_percent": 33, "third": "Ta", "third_percent": 14, "fourth": null, "fourth_percent": 0}, "nominal_atomic_percent": {"Bi": 21.41, "O": 59.6, "Pb": 13.33, "Ta": 5.66}, "method": "The learned potential PET-MAD-S 1.6 cooled 6 melts of about 102 atoms (starting temperature 4000 to 4500 K) at 89 to 99 K/ps, with its pressure corrected to DFT's, to 45% of their starting temperature, and then to 300 K in a few ps. r²SCAN+rVV10 then relaxed each glass's atoms and volume at 0 K. Springs kept the hot anions from pairing. So fast a quench leaves more disorder than a real glass has, and the composition may really crystallise or unmix. VASP then calculated the cells in r²SCAN+rVV10 at one k-point, without spin. A cell counts as relaxed if no force is over 0.15 eV/Å. A learned potential proposes how the ions follow a strain or a field, and directions in which it slides are pinned. That can leave one cell's modulus a fifth too high. The moduli are Voigt's averages, an upper bound. Neighbours are counted within 1.32 times the cation's usual distance to its three nearest anions, and their means are over the cations. The mean bond length averages each kind of bond's median. The formation energy is from the elements' crystals and molecules, whose runs had their own cutoff and k-meshes, with no correction. The electrons' responses are plain r²SCAN's. ε∞ and the Born charges are from our DFT code, by perturbation theory on a 3×3×3 mesh, and the ions' part of κ from its r²SCAN+rVV10 forces at one k-point. For the charges and the ions' part, our DFT code first relaxed each cell's atoms and volume again, in r²SCAN+rVV10. ε∞, the other values and any relaxed structure shown are of the cells as VASP had relaxed them. The spectrum is VASP's, of independent electrons on a 2×2×2 mesh, with the empty bands raised by HSE06's shift. Tauc's line is fitted where α is 30,000 to 200,000 per cm, and no gap is given where it ends well below the cells' lowest transitions. The index is at 633 nm, from our DFT code's ε∞, with that spectrum's dispersion.", "check_against_measurements": {"summary": "Against measurements on dense films and bulk glasses of oxides and oxynitrides, this method's mean error, and its root-mean-square error in a change, were: density 1% low and 5% (45 cases); Young's modulus 18% low and 21% (29 cases); index 1% high and 3% (34 cases); dielectric constant κ 3% low and 37% (76 cases); Tauc gap 13% low and 23% (31 cases, and 1 with no value). Over amorphous materials of all sorts, they were 1% high and 2% for 50 bond lengths, and 1% high and 13% for 53 coordination numbers. No formation energy or thermal conductivity was compared. Those cases had ε∞, the Born charges and the forces from VASP, so the index and κ with our DFT code's haven't been compared with measurements.", "properties": {"density": {"bar": "met", "least_change_taken_as_resolved": "12%"}, "Young's modulus": {"bar": "missed, with an error in a change of 21% (23% among films), against a bar of 11% and 64% for predicting no change", "least_change_taken_as_resolved": "26%"}, "refractive index": {"bar": "missed, with an error in a change of 4.1% among films, against a bar of 3.5% and 19% for predicting no change", "least_change_taken_as_resolved": "7%"}, "dielectric constant κ": {"bar": "missed, with an error in a change of 37% (45% among films), against a bar of 15% and 90% for predicting no change", "least_change_taken_as_resolved": "57%"}, "Tauc gap": {"bar": "missed, with an error in a change of 23%, against a bar of 9% and 39% for predicting no change", "least_change_taken_as_resolved": "26%"}, "mean bond length": {"bar": "missed, with an error in a change of 2.7% among films, against a bar of 2% and 22% for predicting no change", "least_change_taken_as_resolved": "4%"}, "mean coordination number": {"bar": "missed, with an error in a change of 13% (15% among films), against a bar of 10% and 69% for predicting no change", "least_change_taken_as_resolved": "17%"}}}, "density_g_per_cm3": {"mean": 8.251, "standard_error": 0.121, "cells": 6}, "youngs_modulus_gpa": {"mean": 38.257, "standard_error": 2.842, "cells": 6}, "refractive_index": {"mean": 2.3, "standard_error": 0.031, "cells": 4}, "static_dielectric_constant": {"mean": 25.143, "standard_error": 2.441, "cells": 4}, "tauc_gap_ev": {"mean": 3.161, "standard_error": 0.034, "cells": 4}, "mean_coordination": {"mean": 4.854, "standard_error": 0.041, "cells": 6}, "mean_bond_length_angstrom": {"mean": 2.256, "standard_error": 0.005, "cells": 6}, "formation_energy_ev_per_atom": {"mean": -1.623, "standard_error": 0.011, "cells": 6}, "reuss_lower_bound_on_youngs_modulus_gpa": 33.65, "neighbours": {"Bi": {"O": {"number": 4.794, "median_distance_angstrom": 2.251}}, "O": {"Bi": {"number": 1.721, "median_distance_angstrom": 2.251}, "Pb": {"number": 1.058, "median_distance_angstrom": 2.412}, "Ta": {"number": 0.507, "median_distance_angstrom": 1.945}}, "Pb": {"O": {"number": 4.765, "median_distance_angstrom": 2.412}}, "Ta": {"O": {"number": 5.286, "median_distance_angstrom": 1.945}}}, "spectrum": {"note": "Near and below the gap it includes the defect states that so fast a quench leaves.", "photon_energy_ev": [2.2, 2.7, 3.2, 3.7, 4.2, 4.7, 5.2, 5.7, 6.2], "epsilon_2": [0.0, 0.0, 0.018, 0.781, 2.296, 3.852, 5.39, 6.382, 6.547]}, "notes_on_the_results": {"remarks": ["Cell 2's response to a field is kept, but is doubtful. Our DFT code's relaxation rearranged it, moving an atom by 1.3 Å, so the ions' part of its κ is of a different structure from its other values.", "HSE06's highest filled and lowest empty levels at Γ, which may be a defect's, lie 3.34, 3.26, 3.22, 3.40 eV apart in the cells. It puts the six levels on each side of the gap 0.67 eV further apart, on average, than r²SCAN does.", "Tauc's line is fitted to the cells' mean r²SCAN spectrum of independent electrons, raised by that much, where α is 30,000 to 200,000 cm⁻¹. α first reaches 10,000 cm⁻¹ at 3.40 eV and 100,000 cm⁻¹ at 3.95 eV.", "The cells' own indices are 2.386, 2.266, 2.298, 2.246, and those cells' mean density is 8.124 g/cm³."]}, "run_times": ["r²SCAN response to a field in our DFT code, 8 runs (98 to 104 atoms): 49 to 70 s each on one H100.", "r²SCAN+rVV10 relaxation in our DFT code, 4 runs (98 to 104 atoms): 122 to 326 s each on 8 vCPUs (AMD EPYC).", "r²SCAN+rVV10 force constants in our DFT code, along moves proposed by the learned potential PET-MAD-S 1.6, 4 runs (98 to 104 atoms): 217 to 427 s each on 8 vCPUs (AMD EPYC, Intel Xeon)."]}